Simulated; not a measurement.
{"formula": "NbRhIn", "space_group": "P6_3/mmc", "property": "plasma frequency and Fermi velocity", "method": {"name": "r²SCAN", "program": "Our DFT code and BoltzTraP2 26.3.1", "known_error": "In our tests on 28 metals, its plasma frequencies missed the measured ones by 13% in the median and were mostly too high, most of all in the magnets Fe and FeSn, at 1.7 and 2.6 times the measured."}, "notes": ["BoltzTraP2 interpolated the bands from 15008 irreducible k-points. The sums over the Fermi surface are at 300 K, without spin–orbit coupling. The plasma frequency is Drude's, unscreened. All electrons are taken to have one mean free path λ, which isn't calculated. Correlations that make electrons heavier are left out."], "structure": {"cell": {"a": 4.661, "c": 5.423}, "sites": [["Nb", "2a", 0, 0, 0], ["Rh", "2c", "1/3", "2/3", 0.25], ["In", "2d", "1/3", "2/3", 0.75]], "relaxed_in": "r²SCAN", "starting_structure": "a calculated one from the Alexandria database"}, "values": {"plasma_frequency_eV": 4.63, "rms_fermi_velocity_1e5_m_per_s": 5.83, "resistivity_times_mean_free_path_1e-16_ohm_m2": 14.3, "lowest_plasma_frequency_eV": 3.6, "highest_plasma_frequency_eV": 6.19, "resistivity_times_mean_free_path_along_best_axis_1e-16_ohm_m2": 10.1, "resistivity_times_mean_free_path_along_worst_axis_1e-16_ohm_m2": 17.9}, "ground_state": {"method": "r²SCAN", "program": "our DFT code", "energy_above_hull_meV_per_atom": 24, "magnetic_order": "none"}, "repeats": [{"of": "a sum over the Fermi surface", "report": ["Fermi surface at 300 K, on the structure that our DFT code relaxed, by BoltzTraP2 on VASP's bands in r²SCAN without spin–orbit coupling.", "The plasma frequency is 3.60 eV in the ab plane and 6.19 along c, with a root mean square of 4.63. The root-mean-square velocity is 5.83 × 10⁵ m/s. On its own k-mesh and at 300 K, this sum has 0.41 states per eV and atom at the Fermi level.", "With one mean free path for all electrons, the resistivity times that path is 17.9 × 10⁻¹⁶ Ω m² in the ab plane and 10.1 along c, with a harmonic mean of 14.2.", "Each run chooses its own uniform k-mesh, which here has 321,408 points, so part of any difference from another run may be the mesh's."], "run_times": {"this_calculation": ["BoltzTraP2, band interpolation and Boltzmann transport, 5 runs (6 atoms): from 7 s (7 bands, 70 irreducible k-points) to 65 s (8 bands, 2,646 irreducible k-points) on 4 vCPUs (AMD EPYC), summing to 1.8 min.", "BoltzTraP2, band interpolation and Boltzmann transport, 2 runs (6 atoms, 8 bands): 5.7 min (7,250 irreducible k-points) and 26 min (15,008 irreducible k-points) on 32 vCPUs (AMD EPYC)."]}}], "notes_on_the_results": {"notes": ["The plasma frequency is 3.60 eV in the ab plane and 6.19 along c, with a root mean square of 4.63. On their own k-mesh, these sums have 0.41 states per eV and atom at the Fermi level.", "The resistivity times λ is 17.9 × 10⁻¹⁶ Ω m² in the ab plane and 10.1 along c, with a harmonic mean of 14.3."]}, "run_times": {"this_property": ["Our DFT code, r²SCAN single point with band energies, 8 runs (6 atoms, 648 k-points): from 10 s (bands at 70 k-points) to 27 s (bands at 320 k-points) on 4 vCPUs (AMD EPYC), summing to 2.6 min.", "Our DFT code, r²SCAN single point with band energies, 16 runs (6 atoms, 648 k-points): from 7 s (bands at 396 k-points) to 20 s (bands at 1,876 k-points) on 16 vCPUs (AMD EPYC), summing to 3.8 min.", "BoltzTraP2, band interpolation and Boltzmann transport, 5 runs (6 atoms): from 6 s (7 bands, 70 irreducible k-points) to 63 s (8 bands, 2,646 irreducible k-points) on 4 vCPUs (Intel Xeon), summing to 1.7 min.", "BoltzTraP2, band interpolation and Boltzmann transport, 2 runs (6 atoms, 8 bands): 4.9 min (7,250 irreducible k-points) and 33 min (15,008 irreducible k-points) on 32 vCPUs (Intel Xeon).", "Together these used 21 vCPU-hours."]}}